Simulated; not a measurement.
{"formula": "SnS", "space_group": "Cmcm", "property": "Mössbauer parameters", "of": {"nucleus": "119Sn"}, "method": {"name": "r²SCAN+rVV10", "program": "dft", "known_error": "In our tests its isomer shifts missed 27 measured ones by 0.12 mm/s on average, and its splittings were typically a quarter off, and too large for tin(II)."}, "notes": ["The parameters are for atoms at rest. The splitting has the sign of eQVzz, for the excited nucleus's tabulated quadrupole moment Q of −132 mb (Stone, IAEA, INDC(NDS)-0833, 2021).", "The isomer shift is against CaSnO₃ or SnO₂, from the density at the nucleus by a straight line that is fitted to measured shifts. How well it ranks similar crystals hasn't been tested.", "Spin–orbit coupling is left out, which can move the gradients at and beside Sn. In our tests it moved some heavy elements' by next to nothing, and Bi's in Bi₂Se₃ by over half.", "The remaining notes are on the crystal's structure and ground state.", "A real form can lie above another if it is made at high pressure or temperature. DFT can also misrank two forms, as r²SCAN puts rutile above anatase, and hcp Co above bcc."], "caution": "The crystal's structure or ground state is in some doubt; see the notes after the results.", "values": {"sites": {"Sn": {"isomer_shift_mm_per_s": 3.43, "quadrupole_splitting_mm_per_s": 1.39, "Vzz_1e21_V_per_m2": -16.8, "asymmetry": 0.08, "Vzz_axis": "along b (towards a neighbouring S)"}}}, "structure": {"cell": {"a": 4.062, "b": 11.566, "c": 4.063}, "sites": [["Sn", "4c", 0, 0.1251, 0.25], ["S", "4c", 0, 0.3476, 0.25]], "relaxed_in": "r²SCAN+rVV10", "starting_structure": "a calculated one from the Materials Project"}, "ground_state": {"method": "r²SCAN+rVV10", "program": "dft", "energy_above_hull_meV_per_atom": 23, "magnetic_order": "none"}, "notes_on_the_results": {"notes": ["By Löwdin's projections, Sn's valence shell holds 1.79 s and 1.74 p electrons, of which the p orbital along the axis of Vzz holds 0.66 electrons, and the two across it 0.54 each on average. These counts move charge from anions to cations, so they compare only between sites with like neighbours, and to about 0.03 electron. So small an imbalance says little about the gradient. In a few test crystals an s electron was worth about +3.6 mm/s of shift, and a p electron −0.4.", "The remaining notes are on the crystal's structure and ground state.", "The crystal lies 23 meV per atom above another structure of this formula, a measured one (COD 8104281) in space group Pnma.", "In r²SCAN+rVV10, a gap as narrow as this crystal's is often half the real one, or less."]}, "run_times": {"this_property": ["r²SCAN+rVV10 single point with electric field gradients (4 atoms, 400 k-points): 11 s on 4 vCPUs (Intel Xeon).", "r²SCAN+rVV10 single point (4 atoms, 400 k-points): 13 s on 4 vCPUs (Intel Xeon).", "Together these used 96 vCPU-seconds."]}}